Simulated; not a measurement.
{"formula": "Ho5Rh3", "space_group": "P6_3/mcm", "property": "Bader charges", "method": {"name": "r²SCAN, with Bader's analysis of the density", "program": "our DFT code", "known_error": "In our tests on ten compounds of lanthanides with 4f in the core, our DFT code's charge on the lanthanide was 0.03 to 0.08 e higher than VASP's, and no other element's differed by more."}, "notes": ["Sites are numbered by element in the order of the structure's list, and are given only where an element's atoms differ by 0.05 e or more.", "A Bader charge is not an oxidation state: in a salt it's usually smaller, and in an alloy it also counts how the atoms share the space.", "Our own script averages the atoms' charges, and gives any maximum of the density on a bond between two like atoms of a non-metal or metalloid to those atoms.", "Electrons between the atoms, as in an electride, count as an atom's unless the density has a maximum there.", "The remaining notes are on the crystal's structure and ground state.", "A real form can lie above another if it is made at high pressure or temperature. DFT can also misrank two forms, as r²SCAN puts rutile above anatase, and hcp Co above bcc.", "Ho is calculated as trivalent, with its 4f electrons held in the core, so their moment and levels are left out. Its PAW file is pslibrary's, regenerated with an added f projector that was set by agreement with VASP."], "caution": "The crystal's structure or ground state is in some doubt; see the notes after the results.", "values": {"mean_charges_e": {"Ho": 1.26, "Rh": -2.11}, "charges_of_unlike_sites_e": {"Ho1": 1.31, "Ho2": 1.24}, "mean_basin_volumes_Å3": {"Ho": 18.5, "Rh": 29.1}}, "structure": {"cell": {"a": 8.17, "c": 6.231}, "sites": [["Ho", "4d", "1/3", "2/3", 0], ["Ho", "6g", 0.2537, 0, 0.25], ["Rh", "6g", 0.6046, 0, 0.25]], "relaxed_in": "r²SCAN", "starting_structure": "a measured one from the Crystallography Open Database"}, "ground_state": {"method": "r²SCAN", "program": "our DFT code", "energy_above_hull_meV_per_atom": 35, "magnetic_order_without_4f_moments": "ferromagnetic", "kind_of_order_is_decided_in_this_method": false}, "notes_on_the_results": {"notes": ["The remaining notes are on the crystal's structure and ground state.", "The crystal lies 35 meV per atom above another structure of this formula, one built by analogy with a form of Ho₅Ir₃, in space group P4/ncc.", "The magnetic order is undecided, since the lowest states are too close to rank with confidence. DFT often gives a metal weak moments, outside its 4f shells, that the real one lacks, so this one's may not be real. In the real crystal, ordered 4f spins can induce such weak moments, and set their order."]}, "run_times": {"this_property": ["Our DFT code, r²SCAN single point with Bader charges (16 atoms, 288 k-points, spin-polarised): 3.6 min on 16 vCPUs (AMD EPYC)."]}}